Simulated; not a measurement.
{"material": "amorphous Si₉₀Mg₁₀ oxynitride with 16% N", "nominal_atomic_percent": {"Mg": 3.62, "N": 10.2, "O": 53.56, "Si": 32.62}, "how_its_cells_were_made": "The learned potential PET-MAD-S 1.6 cooled 6 melts of about 98 atoms (starting temperature 3700 to 4300 K) at 82 to 95 K/ps, with its pressure corrected to DFT's, to 45% of their starting temperature, and then to 300 K in a few ps. VASP, in r²SCAN+rVV10 without spin, then relaxed each glass's atoms and volume at 0 K. Springs kept the hot anions from pairing. So fast a quench leaves more disorder than a real glass has, and the composition may really crystallise or unmix.", "cells": 6, "density": {"method": "The volume that VASP's r²SCAN+rVV10 gave after the learned potential's quench.", "known_error": "It was 4% from the measured density (root mean square) in 45 oxide glasses and dense films.", "g_per_cm3": 2.56}, "thermal_conductivity": {"method": "Calculated by the harmonic theory of Allen and Feldman, in r²SCAN+rVV10 without spin, by our plane-wave PAW DFT code. That relaxed each cell's atoms again at its volume, to 0.003 eV/Å, and found its force constants by perturbation theory, at 500 eV and Γ. They were interpolated to 4×4×4 wavevectors, with the long-ranged forces of the Born charges. A mode's diffusivity sums its couplings to the others by the heat flux, and we gave that sum's delta function a Gaussian's standard deviation of 1.5 to 1.6 meV, which is four spacings of the lower half of the modes. The modes have Bose–Einstein statistics, and the structure is frozen at every temperature. Anharmonicity, the long free paths of sound waves, any electrons' heat and a film's interfaces are left out.", "known_error": "It usually reads low, and it failed its check on films. For about 55 bulk oxide glasses at room temperature, it gave a median 0.8 of the measured value, and 0.65 to 1.1 for eight in ten. About a quarter of those were measured as diffusivities, which we multiplied by our own heat capacities. For 19 oxide and nitride films the median was 0.8 too, but that range was 0.5 to 1.6, and it predicted the changes between one laboratory's films no better than assuming none. In–Zn and In–Ga–Zn oxides read 0.45 to 0.75, and no oxide of Hf or Zr could be checked. Other temperatures are nearly unchecked, and the cold values can be much lower still, as Si₃N₄'s was at 100 K.", "numerical_tests": "In tests on three to fourteen oxide cells each, other k-points, a higher cutoff or HSE06 moved the value at 300 K by under 2%. Twice the atoms moved Al₂O₃'s by 2%, and SiO₂'s by −1 ± 8%. VASP's force constants, with our own sum, agreed within 3% in two cells.", "cautions": ["Some of these results are doubtful; see the notes after them."], "at_300_k_w_per_m_k": 1.05, "its_standard_error_over_the_cells": 0.01, "by_cell_at_300_k_w_per_m_k": {"1": 1.01, "2": 1.04, "3": 1.08, "4": 1.02, "5": 1.08, "6": 1.08}, "thermal_diffusivity_at_300_k_mm2_per_s": 0.558, "by_temperature_w_per_m_k": {"100 K": 0.481, "150 K": 0.699, "200 K": 0.854, "250 K": 0.967, "300 K": 1.05, "400 K": 1.17, "500 K": 1.24, "600 K": 1.28}, "notes_on_the_results": {"cautions": ["In cell 5, some interpolated modes away from Γ are imaginary, and are left out.", "In cell 5, halving or doubling the Gaussian changes the value at 100 K by 10%."]}}, "minimum_thermal_conductivity": {"method": "Cahill and Pohl's formula, for comparison, with the speeds of sound from Voigt's averages of VASP's r²SCAN+rVV10 elastic constants. For those a learned potential proposed how the ions follow a strain.", "known_error": "For about 75 oxides and nitrides, the value at 300 K was a median 1.0 times the measured one, and 0.7 to 1.6 for eight in ten. Such cells' Young's moduli average about a fifth under the measured ones, so the speeds are probably a tenth low.", "longitudinal_and_transverse_speeds_km_per_s": [6.91, 4.07], "at_300_k_w_per_m_k": 1.2, "at_high_temperature_w_per_m_k": 1.5}, "thermodynamics": {"method": "Our harmonic sums over the same r²SCAN+rVV10 modes of our DFT code, at constant volume.", "known_error": "They weren't checked against measurements. They leave out anharmonicity, expansion, the glass transition and the configurational entropy.", "heat_capacity_j_per_g_k": {"100 K": 0.242, "150 K": 0.397, "200 K": 0.53, "250 K": 0.643, "300 K": 0.737, "400 K": 0.88, "500 K": 0.977, "600 K": 1.04}, "vibrational_entropy_at_300_k_j_per_k_and_mole_of_atoms": 13.2, "zero_point_energy_mev_per_atom": 104.0}, "vibrations": {"method": "Our sums over the same harmonic r²SCAN+rVV10 modes and Allen–Feldman diffusivities of our DFT code, with the cells pooled. A participation ratio is 1 where all atoms share a mode's energy equally.", "known_error": "They weren't checked against measurements. In four cells of various glasses, VASP's wavenumbers agreed within about 5 cm⁻¹ (root mean square). So small a cell describes the lowest band poorly, and overstates a localised mode's participation ratio.", "columns": ["per cent of the modes", "their mean diffusivity in mm²/s", "per cent of the conductivity at 300 K", "their mean participation ratio at Γ", "per cent of the infrared intensity at Γ, by the Born charges of every cell"], "by_wavenumber_per_cm": {"0 to 100": [4.2, 1.075, 13.4, 0.4, 0.1], "100 to 200": [11.3, 0.807, 26.5, 0.48, 0.7], "200 to 300": [12.2, 0.671, 21.9, 0.46, 1.6], "300 to 400": [13.4, 0.526, 17.0, 0.48, 4.0], "400 to 500": [11.9, 0.38, 9.5, 0.47, 9.9], "500 to 600": [6.8, 0.319, 3.8, 0.38, 4.6], "600 to 700": [5.6, 0.328, 2.6, 0.35, 3.2], "700 to 800": [7.1, 0.27, 2.2, 0.32, 6.0], "800 to 900": [6.6, 0.173, 1.0, 0.22, 12.1], "900 to 1000": [5.2, 0.138, 0.5, 0.12, 17.5], "1000 to 1100": [7.6, 0.197, 0.8, 0.18, 25.3], "1100 to 1200": [5.8, 0.263, 0.6, 0.19, 11.6], "1200 to 1300": [2.1, 0.197, 0.1, 0.07, 3.0], "1400 to 1500": [0.1, 0.094, 0.0, 0.02, 0.3]}}, "dielectric_response": {"method": "Perturbation theory in r²SCAN+rVV10 by our DFT code, on a shifted 2×2×2 mesh, with the ions' part from the harmonic modes at Γ. One soft mode can dominate that part in a cell, so these are medians over every cell.", "known_error": "These weren't themselves checked against measurements. In 356 oxide cells both constants were a median 2% above those of a method in VASP, whose static constant erred by about 25% against measured oxides. That one was 1.6 to 1.8 times too high for five of nine films with much La or Zr, and only 0.4 to 0.6 of the four highest measured constants, those of Nb₂O₅, SrTa₂O₆, LaLuO₃ and a bismuth borate.", "electronic_dielectric_constant": 2.55, "static_dielectric_constant": 5.4, "mean_born_charges_e": {"Mg": 2.03, "N": -2.01, "O": -1.71, "Si": 3.21}}, "run_times": ["r²SCAN+rVV10 relaxation, perturbation theory with a field and Allen–Feldman sums in our DFT code, 6 runs (97 to 99 atoms): 283 to 405 s each on 16 vCPUs (AMD EPYC)."]}